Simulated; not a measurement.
{"formula": "Ni15CuAl4", "space_group": "P4/mmm", "property": "relaxed structure and formation energy", "method": {"name": "r²SCAN", "program": "dft", "known_error": "On magnetic metals in our tests, it missed measured formation enthalpies by 0.08 eV per atom and volumes by 2% on average. Its competing phases and elements may have used any of our builds. Put on one zero, their energies agreed within 0.13 meV per atom in nine of ten, but about one magnetic run in fifty ended in another state."}, "notes": ["A learned potential took the relaxation's first steps, and DFT finished it. No distortion of lower symmetry was looked for, except any that an order of spins or orbitals brings, so the crystal may be unstable against one.", "The hull is built from a list of measured and predicted phases of these elements, in the same method. Most of those were relaxed by a learned potential and then loosely by DFT, which in a few left the potential's cell as it was.", "In our tests the cohesive energies of 22 transition metals missed by 0.4 eV per atom on average, and a compound carries its elements' errors in proportion.", "The states at the Fermi level are averaged over about 0.1 eV.", "A label such as Ni1 counts that element's sites, in the structure's order.", "The formation energy is relative to ferromagnetic fcc Ni, fcc Cu and fcc Al.", "Our list of phases has no other structure of this formula, so none was compared.", "r²SCAN can give a metal moments that are too large, or that the real one lacks, and can choose the wrong order."], "values": {"formation_energy_eV_per_atom": -0.324, "energy_above_hull_meV_per_atom": 16, "cohesive_energy_eV_per_atom": 4.73, "band_gap_eV": 0.0, "states_at_fermi_level_per_eV_per_atom": 0.61, "unenhanced_sommerfeld_coefficient_mJ_per_K2_per_mol_of_atoms": 1.44, "density_g_per_cm3": 8.0, "volume_Å3_per_atom": 10.91, "magnetic_order": "ferromagnetic", "kind_of_order_is_decided_in_this_method": true, "net_moment_μB_per_formula_unit": 5.64, "dimensions_of_bonding": 3, "is_polar": false, "nearest_neighbours_Å": {"Ni–Cu": 2.48, "Ni–Ni": 2.48, "Ni–Al": 2.49}, "neighbours": {"Ni1": "8 Ni at 2.48 Å and 4 Cu at 2.49 Å [cuboctahedron]", "Ni2, Ni3, Ni4 and Ni6": "8 Ni at 2.49 Å and 4 Al at 2.49 to 2.50 Å [cuboctahedron]", "Ni5": "8 Ni (2 at 2.48 and 6 at 2.49 Å), 2 Cu at 2.48 Å and 2 Al at 2.49 Å [cuboctahedron]", "Cu": "12 Ni (8 at 2.48 and 4 at 2.49 Å) [cuboctahedron]", "Al1 and Al2": "12 Ni at 2.49 to 2.50 Å [cuboctahedron]"}, "shortest_distances_of_other_pairs_Å": {"Cu–Al": 3.5, "Cu–Cu": 3.52, "Al–Al": 3.52}, "lowest_mixture_of_other_formulas": [{"formula": "Ni3Al", "space_group": "Pm-3m", "share_of_atoms": 0.8, "formation_energy_eV_per_atom": -0.424, "structure_is_from": "the Materials Project"}, {"formula": "Ni", "share_of_atoms": 0.15}, {"formula": "Cu", "share_of_atoms": 0.05}], "energy_above_that_mixture_meV_per_atom": 16}, "structure": {"cell": {"a": 3.522, "c": 17.601}, "sites": [["Ni", "1a", 0, 0, 0], ["Ni", "2e", 0, 0.5, 0.5], ["Ni", "2g", 0, 0, 0.1993], ["Ni", "2g", 0, 0, 0.3997], ["Ni", "4i", 0, 0.5, 0.0989], ["Ni", "4i", 0, 0.5, 0.2993], ["Cu", "1c", 0.5, 0.5, 0], ["Al", "2h", 0.5, 0.5, 0.1989], ["Al", "2h", 0.5, 0.5, 0.3999]], "relaxed_in": "r²SCAN", "before_relaxation": {"source": "a calculated one from the Alexandria database", "space_group": "P4/mmm", "cell": {"a": 3.556, "c": 17.843}, "sites": [["Ni", "1a", 0, 0, 0], ["Ni", "2e", 0, 0.5, 0.5], ["Ni", "2g", 0, 0, 0.1993], ["Ni", "2g", 0, 0, 0.3994], ["Ni", "4i", 0, 0.5, 0.0992], ["Ni", "4i", 0, 0.5, 0.2993], ["Cu", "1c", 0.5, 0.5, 0], ["Al", "2h", 0.5, 0.5, 0.1994], ["Al", "2h", 0.5, 0.5, 0.4001]]}}, "notes_on_the_results": {"notes": ["The relaxed crystal is itself among the listed phases, one from Alexandria."]}, "run_times": {"relaxation_and_ground_state": ["The learned potential PET-OMat, first guess at the structure, which DFT may not use (20 atoms): 8 s on 4 vCPUs (AMD EPYC).", "r²SCAN single point, 2 runs (20 atoms): 22 s (256 k-points, light settings) and 42 s (50 k-points, spin-polarised) on 4 vCPUs (Intel Xeon).", "r²SCAN single point, 27 runs (spin-polarised): from 10 s (20 atoms, 256 k-points, light settings) to 4.5 min (40 atoms, 128 k-points, light settings) on 16 vCPUs, summing to 14 min.", "r²SCAN single point (40 atoms, 128 k-points, spin-polarised, light settings): 4.7 min on 32 vCPUs (Intel Xeon).", "r²SCAN relaxation, 2 runs (20 atoms, spin-polarised): 29 s (256 k-points, 5 steps) and 2.2 min (968 k-points, 4 steps) on 16 vCPUs (Intel Xeon).", "r²SCAN single point, 16 runs (40 atoms, 128 k-points, spin-polarised, light settings): 5.4 to 33 min each on 32 vCPUs, summing to 5.9 h.", "r²SCAN single point, 4 runs (40 atoms, 128 k-points, spin-polarised, light settings): 3.5 to 15 min each on 16 vCPUs, summing to 32 min.", "r²SCAN single point, with its SCF unconverged, 10 runs (40 atoms, 128 k-points, spin-polarised, light settings): 4.3 to 15 min each on 16 vCPUs, summing to 99 min.", "r²SCAN single point with band energies (20 atoms, 968 k-points, bands at 130 k-points, spin-polarised): 80 s on 16 vCPUs (Intel Xeon).", "Together these used 230 vCPU-hours."]}}